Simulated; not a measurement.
{"formula": "SrPd3B", "space_group": "I4mm", "property": "plasma frequency and Fermi velocity", "method": {"name": "r²SCAN", "program": "The DFT code and BoltzTraP2 26.3.1", "known_error": "In our tests on 28 metals, its plasma frequencies missed the measured ones by 13% in the median and were mostly too high, most of all in the magnets Fe and FeSn, at 1.7 and 2.6 times the measured."}, "notes": ["BoltzTraP2 interpolated the bands from 264 irreducible k-points. The sums over the Fermi surface are at 300 K, without spin–orbit coupling. The plasma frequency is Drude's, unscreened. All electrons are taken to have one mean free path λ, which isn't calculated. Correlations that make electrons heavier are left out."], "values": {"plasma_frequency_eV": 4.16, "rms_fermi_velocity_1e5_m_per_s": 5.52, "resistivity_times_mean_free_path_1e-16_ohm_m2": 17.4, "lowest_plasma_frequency_eV": 3.68, "highest_plasma_frequency_eV": 4.99, "resistivity_times_mean_free_path_along_best_axis_1e-16_ohm_m2": 12.1, "resistivity_times_mean_free_path_along_worst_axis_1e-16_ohm_m2": 22.2}, "structure": {"cell": {"a": 4.089, "c": 9.897}, "sites": [["Sr", "2a", 0, 0, 0], ["Pd", "2a", 0, 0, 0.4505], ["Pd", "4b", 0, 0.5, 0.2438], ["B", "2a", 0, 0, 0.6618]], "relaxed_in": "r²SCAN", "starting_structure": "a calculated one from the Alexandria database"}, "ground_state": {"method": "r²SCAN", "program": "dft", "energy_above_hull_meV_per_atom": 91, "magnetic_order": "none"}, "notes_on_the_results": {"notes": ["The plasma frequency is 3.68 eV in the ab plane and 4.99 along c, with a root mean square of 4.16. On their own k-mesh, these sums have 0.36 states per eV and atom at the Fermi level.", "The resistivity times λ is 22.2 × 10⁻¹⁶ Ω m² in the ab plane and 12.1 along c, with a harmonic mean of 17.4."]}, "run_times": {"this_property": ["r²SCAN single point with band energies, 3 runs (5 atoms, 512 k-points): from 14 s (bands at 89 k-points) to 24 s (bands at 264 k-points) on 4 vCPUs (Intel Xeon), summing to 61 s.", "BoltzTraP2, band interpolation and Boltzmann transport, 2 runs (5 atoms, 2 bands): 5 s (89 irreducible k-points) and 5 s (264 irreducible k-points) on 4 vCPUs (AMD EPYC).", "Together these used 4.7 vCPU-minutes."]}}